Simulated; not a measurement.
{"film": "amorphous InGaZnO₄ of low density (5.24 g/cm³)", "defect": "a doubly ionised oxygen vacancy", "series": "Oxygen vacancies in whole cells of amorphous In–Ga–Zn oxides, from film to film", "method": "Plane-wave PAW DFT in our DFT code, at the one k-point (¼, ¼, ¼) and at the film's own fixed lattice. r²SCAN found the structures, with the middle of a smooth cutoff at 330 eV in the searches and then at 540 eV. HSE06, DD-PBE0 and HISS are single points at those structures, at 510 eV. DD-PBE0 has 1/ε∞ = 0.307 of exact exchange, by the film's calculated ε∞, and HISS is a double range-separated hybrid. An even number of electrons was relaxed without spin, and then tested for a lower magnetic state in r²SCAN, but not in the hybrids. \"HSE06, relaxed\" has each structure converged again in HSE06. The search alone was at the k-point (½, ½, ½). A site is named by the metals about its O in the perfect film. A vacancy's site is the O's place that is left over when all O are matched to those by the least movement. The vacancy was relaxed at every O, and again with each near O halfway into it. Further starts came from a learned potential, which relaxed nine hard shakes at every O, and annealed the 16 lowest sites for 16 ps at up to 900 K. The neutral vacancy was relaxed at every O and about the lowest ionised forms, with metals drawn together, but had no anneal of its own, which may raise the level. A neutral form counts only if it keeps its electrons, though one that gives them to the conduction band may lie lower. A minimum or a hop wasn't kept if its atoms that move over 0.5 Å (16 or more, for a neutral form) form a chain across the cell, and so join their own images. A glass can relax for good when it's disturbed. So at low or limiting minima the defect was undone and the film relaxed, and any gain of over 0.05 eV was added back there, and at each minimum that is nearer to that film than to the first. That test can miss a gain, so a low site may still owe some of its depth to one. It can also find a gain that a form hadn't taken, which puts that form too high. A vacancy's O was put back in its own place and in other holes, 24 of them for the lowest sites. Hops between those minima were then tried in rounds, the likeliest to carry the flow first, by nudged elastic bands, and each saddle was converged and relaxed down both sides. It gets the lesser of their gains, and lies no lower than either. A converged elastic band also joins its own ends, at its top, and a low one that failed to was run longer, with twice the images. A band can step over a narrow saddle or a gain, or pass through a minimum or a hop that spans the cell, and so may join its ends too low. A minimum's chain across the cell was counted from the first film. But once the search had ended, up to two refused minima of charge +2 were tested further, if they lay over 0.05 eV under the lowest and had no chain as counted from a film that had relaxed for good. Each was kept if it stayed that low after more tests for a gain, and also after allowing for its change against plain vacancies in a cell four times as large. A gain that those tests found was also added back at any kept minimum that is nearer to its film than to every earlier one. The long-range barrier is the top of the lowest way that was found from a site to its own periodic image, over the cell's lowest site, without the zero-point energy. The diffusivity D is that of one defect in equilibrium on the whole periodic network, as the mean of three axes. The search aims at the lowest way in any direction, so D is often that of one channel, which repeats from cell to cell. Rates are from harmonic transition-state theory with quantum modes and no thermal expansion, times Skodje and Truhlar's tunnelling factor for a parabolic barrier. A prefactor is one saddle's rate divided by exp(−barrier/kT), so it includes the zero-point energy, which the barrier leaves out. Every method's rate has r²SCAN's prefactor, in which any other mode within 15 cm⁻¹ of zero counts as 15. The modes are the whole cell's, at the search's settings. A site's share of the time includes its vibrations' free energy, and a rate from the lowest site counts only for that site's share. Only the sites and saddles that matter most were converged at 540 eV, and have their own hybrids and modes. The rest keep the search's energies, moved as those moved on average, though a hybrid can reorder them by a few tenths of an eV. A linear fit of ours, of the hybrids' energies to interatomic distances, then picked any further minima of charge +2 that a hybrid might put under the lowest, and up to three of those were converged too. One was passed over if it lay in another relaxed film, or if its own or a neighbour's undoing showed a gain in r²SCAN, or by that fit one of over half its depth in a hybrid. No value is the fit's. It also picked saddles to converge, where their assumed heights made a hybrid's way across seem too low or too high. A step's free energy is never taken as lower than that of either end. Where unconverged minima more than halved D in that way, the weightiest were converged too. A missed hop would make D too low, and a missed deeper site too high. A real film also has rarer and deeper sites than one cell, and other defects that trap, so fewer defects should move more slowly there. A formation energy has the Fermi level at the same method's conduction edge, with the atoms at rest, counts O from ½O₂ and H from ½H₂, and has Kumagai and Oba's correction for a charge's images, as the mean over the cell's converged structures at that charge. The level is the Fermi level at which the lowest forms that were found at the two charges tie, wherever they lie in the cell. It's counted from that edge, so one in the gap is negative. D is the vacancy's, as the net flow of O that it carries, and not a tracer's. D at the edge is for the Fermi level at the conduction edge, if the ionised vacancy freely becomes the cell's lowest neutral one, which is assumed not to move. That one's hops would raise it, and a lower neutral form would lower it. It leaves out the charge +1, and the change in vibrations between those two. In, Ga and Zn count as bonded to O within 2.65, 2.35 and 2.5 Å, and to H within 2.45, 2.2 and 2.25. A bond to O is broken or made if it passes that by 0.15 Å on both sides. Each quantity is over those cells that have it. Without the gains that were added back, r²SCAN's mean barrier in the search would be 1.86 eV and not 1.60.", "film's_making": "The film is modelled by 8 cubic, periodic and stoichiometric cells of 168 atoms, with no surface and no hydrogen of their own. A learned potential cooled each from a melt, at 10 K/ps from 1,900 to 700 K, in a swollen box that it then released, which left it less dense, with wider voids. r²SCAN relaxed the cells to zero pressure, though a cube keeps a shear stress of about 1 GPa, and aged them: it put a vacancy (neutral, and +2) or a proton at each O, or a hydride beside each metal atom, relaxed, undid that and relaxed again, and kept any form that was over 0.04 eV lower with no O–O or metal–metal bond. A wider search can still find lower ones. A sputtered or ALD film isn't made so, and its structure may differ.", "known_errors": {"sites": "In six cells of different compositions, r²SCAN's search for the ionised vacancy went on with more starts at every O, about 65% more hops and a longer anneal at 1,000 K, which lowered the lowest site in two, by 0.05 and 0.15 eV (2 and 10% of the long-range barrier). None of those cells was of lowered density. A minimum that is nearer to several relaxed films than to the first takes the greatest of their gains, which may be too much. At the search's own sites every method takes r²SCAN's gain, which the lowest has in about a third of the cells. Some of a site's depth in a hybrid may be a gain of the film's that r²SCAN lacks. The remaining tests were of defects at single sites in such films. Forms in five compositions were relaxed again in cells eight times as large, in r²SCAN at the lower cutoff and with no new search. Some bare vacancies then gave their electrons to the band, and fell by 0.4 to 1.5 eV (30% of r²SCAN's gap or more), so the small cell can hold forms that a film wouldn't. They were all three neutral ones whose filled level lay within 0.3 eV of the conduction edge, three of 13 from there to 0.7, and seven of nine at +1 within 0.6, but none of 13 deeper forms. With electrons kept at the defect, 39 levels moved by 0.05 eV (root mean square; 4% of that gap), and 81 formation energies by 0.06, but 20 others, in which more than five atoms move over 0.5 Å, by 0.18 (15%). At the same structures, 16 r²SCAN levels differed in VASP by 0.04 eV, and 40 formation energies by 0.07 (root mean squares; 3 and 5% of the gap). From each method's conduction edge, 29 levels lay on average 0.57 eV higher in r²SCAN than in the RPA with G₀W₀'s edge, and 0.40 higher in HSE06 (19 and 14% of G₀W₀'s gap). DD-PBE0's and HISS's differed from the RPA's by 2 and 5% of it (root mean squares), though their gaps are 17% wider.", "diffusion": "An ionised vacancy's change fills much of so small a cell, so one cell's figures are rough. In six cells of different compositions, r²SCAN's search went on with more starts at every O, about 65% more hops and a longer anneal at 1,000 K. That found a lower way across in three, by 0.10 to 0.32 eV, and moved the barrier by 0.13 eV (root mean square; 9%) and D at 300 °C by 0.9 of a decade. In 12 cells the lowest site and the two weightiest saddles were converged again in a cell eight times as large, in r²SCAN at the lower cutoff and with no new search. The heights of 19 saddles moved by 0.27 eV (root mean square; 19% of the mean barrier), and by up to 0.8, while 5 didn't converge. None of those cells was of lowered density. A minimum that is nearer to several relaxed films than to the first takes the greatest of their gains, which may be too much. At the search's own sites every method takes r²SCAN's gain, which the lowest has in about a third of the cells. Some of a site's depth in a hybrid may be a gain of the film's that r²SCAN lacks. The remaining tests were of single hops in such films. At the full cutoff and with opposite finite differences, 12 hops' r²SCAN prefactors moved by 0.08 of a decade (root mean square; 20%), but the harmonic approximation itself wasn't tested. At the same structures, 31 r²SCAN barriers differed in VASP by 0.05 eV (root mean square; 6%). Against the RPA at the same structures, 36 barriers of defects with H were on average 12% lower in r²SCAN, and 7 to 8% in HSE06 and DD-PBE0, while HISS's scattered by 12%. For 24 of bare vacancies, the root mean square difference was 5% in HSE06 and DD-PBE0, 10% in r²SCAN and 14% in HISS."}, "lab_check": {"sites": "We found no measured thermodynamic level or formation energy of this defect in an amorphous film, so those and their trends with composition are unchecked. In crystalline ZnO, each method makes the vacancy deep, with no stable +1 charge, as is observed. Its filled level's depth there was 32% (1.0 eV) less than its absorption peak's energy in HSE06, which misses our bar of 0.8 eV, and 9 to 11% less in DD-PBE0 and HISS. With no bar set, 53 neutral vacancies' filled levels in amorphous InGaZnO₄ were compared with the mean optical depths of states in two sorts of transistor, which were put down to vacancies only by comparison with DFT. On average HSE06's were 17 and 31% too shallow, DD-PBE0's 36 and 13% too deep, and HISS's within 15%. HSE06's gap of amorphous InGaZnO₄ is 21% under measured ones, and DD-PBE0's and HISS's are 8 to 9% over.", "diffusion": "We found no measured barrier or rate that is known to be this defect's, so these values are unchecked. Models of films' anneals and transistors' drift that were built on like calculations have missed their tests against measurements."}, "density_g/cm³": 5.24, "cells": 8, "the level (+2/0) between a cell's lowest forms, from the conduction edge, in eV": {"cells": 8, "mean": {"r²SCAN": 0.22, "HSE06": -0.01, "DD-PBE0": -0.5, "HISS": -0.27, "HSE06, relaxed": -0.05}, "standard_deviation": {"r²SCAN": 0.12, "HSE06": 0.15, "DD-PBE0": 0.16, "HISS": 0.16, "HSE06, relaxed": 0.15}, "least": {"r²SCAN": 0.09, "HSE06": -0.2, "DD-PBE0": -0.72, "HISS": -0.55, "HSE06, relaxed": -0.21}, "most": {"r²SCAN": 0.44, "HSE06": 0.21, "DD-PBE0": -0.28, "HISS": -0.05, "HSE06, relaxed": 0.19}}, "a cell's lowest formation energy at charge +2, with the Fermi level at the conduction edge, in eV": {"cells": 8, "mean": {"r²SCAN": 2.18, "HSE06": 2.37, "DD-PBE0": 3.44, "HISS": 3.23, "HSE06, relaxed": 2.45}, "standard_deviation": {"r²SCAN": 0.2, "HSE06": 0.28, "DD-PBE0": 0.29, "HISS": 0.29, "HSE06, relaxed": 0.27}, "least": {"r²SCAN": 1.91, "HSE06, relaxed": 2.12}, "most": {"r²SCAN": 2.5, "HSE06": 2.77, "DD-PBE0": 3.91, "HISS": 3.79, "HSE06, relaxed": 2.8}}, "a cell's lowest formation energy at charge 0, with the Fermi level at the conduction edge, in eV": {"cells": 8, "mean": {"r²SCAN": 2.62, "HSE06": 2.35, "DD-PBE0": 2.45, "HISS": 2.68, "HSE06, relaxed": 2.36}, "standard_deviation": {"r²SCAN": 0.15, "HSE06": 0.21, "DD-PBE0": 0.19, "HISS": 0.17, "HSE06, relaxed": 0.2}, "least": {"r²SCAN": 2.4, "HSE06": 2.03, "DD-PBE0": 2.19, "HISS": 2.5, "HSE06, relaxed": 2.03}, "most": {"r²SCAN": 2.78, "HSE06": 2.59, "DD-PBE0": 2.68, "HISS": 2.92, "HSE06, relaxed": 2.58}}, "the long-range barrier at charge +2, in eV": {"cells": 8, "mean": {"r²SCAN": 1.6, "HSE06": 1.7, "DD-PBE0": 1.75, "HISS": 1.87, "HSE06, relaxed": 1.69}, "standard_deviation": {"r²SCAN": 0.23, "HSE06": 0.23, "DD-PBE0": 0.27, "HISS": 0.28, "HSE06, relaxed": 0.23}, "least": {"r²SCAN": 1.33, "HSE06": 1.37, "DD-PBE0": 1.37, "HISS": 1.53, "HSE06, relaxed": 1.39}, "most": {"r²SCAN": 2.04, "HSE06": 2.09, "DD-PBE0": 2.19, "HISS": 2.27, "HSE06, relaxed": 2.1}}, "D's activation energy from 100 to 400 °C, in eV": {"cells": 8, "mean": {"r²SCAN": 1.55, "HSE06": 1.67, "DD-PBE0": 1.72, "HISS": 1.81, "HSE06, relaxed": 1.66}, "standard_deviation": {"r²SCAN": 0.24, "HSE06": 0.25, "DD-PBE0": 0.26, "HISS": 0.26, "HSE06, relaxed": 0.25}, "least": {"r²SCAN": 1.22, "HSE06": 1.32, "DD-PBE0": 1.42, "HISS": 1.51, "HSE06, relaxed": 1.34}, "most": {"r²SCAN": 2.03, "HSE06": 2.1, "DD-PBE0": 2.18, "HISS": 2.26, "HSE06, relaxed": 2.11}}, "the formation energy at charge +2 at the top of the lowest way of hops across a cell, with the Fermi level at the conduction edge, in eV": {"cells": 8, "mean": {"r²SCAN": 3.78, "HSE06": 4.07, "DD-PBE0": 5.19, "HISS": 5.1, "HSE06, relaxed": 4.14}, "standard_deviation": {"r²SCAN": 0.27, "HSE06": 0.28, "DD-PBE0": 0.28, "HISS": 0.3, "HSE06, relaxed": 0.27}, "least": {"r²SCAN": 3.48, "HSE06": 3.69, "DD-PBE0": 4.81, "HISS": 4.7, "HSE06, relaxed": 3.8}, "most": {"r²SCAN": 4.27, "HSE06": 4.57, "DD-PBE0": 5.68, "HISS": 5.5, "HSE06, relaxed": 4.63}}, "log10 of D, in cm²/s, at 100 °C": {"cells": 8, "mean": {"r²SCAN": -22.1, "HSE06": -23.5, "HISS": -25.4, "HSE06, relaxed": -23.4}, "standard_deviation": {"r²SCAN": 2.8, "HSE06": 2.9, "DD-PBE0": 3.0, "HSE06, relaxed": 3.0}}, "log10 of D, in cm²/s, at 200 °C": {"cells": 8, "mean": {"r²SCAN": -17.7, "HSE06": -18.7, "DD-PBE0": -19.2, "HISS": -20.2, "HSE06, relaxed": -18.6}, "standard_deviation": {"r²SCAN": 2.1, "HSE06": 2.3, "DD-PBE0": 2.3, "HISS": 2.4, "HSE06, relaxed": 2.4}}, "log10 of D, in cm²/s, at 300 °C": {"cells": 8, "mean": {"r²SCAN": -14.8, "HSE06": -15.6, "DD-PBE0": -16.0, "HSE06, relaxed": -15.6}, "standard_deviation": {"r²SCAN": 1.7, "HSE06": 1.9, "DD-PBE0": 1.9, "HISS": 1.9, "HSE06, relaxed": 1.9}}, "log10 of D, in cm²/s, at 400 °C": {"cells": 8, "mean": {"r²SCAN": -12.8, "HSE06": -13.5, "DD-PBE0": -13.8, "HISS": -14.5, "HSE06, relaxed": -13.4}, "standard_deviation": {"r²SCAN": 1.5, "HSE06": 1.6, "DD-PBE0": 1.6, "HISS": 1.6, "HSE06, relaxed": 1.7}}, "log10 of D at the edge, in cm²/s, at 100 °C": {"cells": 8, "mean": {"r²SCAN": -22.1, "HSE06": -25.1, "DD-PBE0": -37.0, "HISS": -32.6, "HSE06, relaxed": -25.7}, "standard_deviation": {"r²SCAN": 2.8, "HSE06": 2.0, "DD-PBE0": 3.0, "HISS": 3.5, "HSE06, relaxed": 2.2}}, "log10 of D at the edge, in cm²/s, at 200 °C": {"cells": 8, "mean": {"r²SCAN": -17.7, "HSE06": -19.9, "DD-PBE0": -29.2, "HISS": -25.7, "HSE06, relaxed": -20.4}, "standard_deviation": {"r²SCAN": 2.1, "HSE06": 1.5, "DD-PBE0": 2.4, "HISS": 2.7, "HSE06, relaxed": 1.7}}, "log10 of D at the edge, in cm²/s, at 300 °C": {"cells": 8, "mean": {"r²SCAN": -14.8}, "standard_deviation": {"r²SCAN": 1.7, "HSE06": 1.3, "DD-PBE0": 2.1, "HISS": 2.2, "HSE06, relaxed": 1.3}}, "log10 of D at the edge, in cm²/s, at 400 °C": {"cells": 8, "mean": {"r²SCAN": -12.8, "HSE06": -14.2, "DD-PBE0": -20.5, "HISS": -18.2, "HSE06, relaxed": -14.5}, "standard_deviation": {"r²SCAN": 1.5, "HSE06": 1.1, "DD-PBE0": 1.9, "HISS": 1.9, "HSE06, relaxed": 1.1}}, "r²SCAN's_energy_at_charge_+2_after_a_plain_relaxation,_over_its_cell's_mean,_by_the_metals_about_the_O_eV": {"In2Zn": "-0.42, with a standard deviation of 0.66 over 46 sites", "InZn2": "-0.35, with a standard deviation of 0.59 over 24 sites", "InGa2Zn": "-0.34, with a standard deviation of 0.77 over 18 sites", "In3": "-0.33, with a standard deviation of 0.68 over 21 sites", "In3Zn": "-0.31, with a standard deviation of 0.62 over 24 sites", "In2Zn2": "-0.27, with a standard deviation of 0.59 over 54 sites", "InGaZn2": "-0.12, with a standard deviation of 0.77 over 40 sites", "GaZn2": "-0.11, with a standard deviation of 0.55 over 37 sites", "InZn3": "-0.11, with a standard deviation of 0.66 over 16 sites", "In4": "-0.10, with a standard deviation of 0.56 over 11 sites", "In3Ga": "-0.07, with a standard deviation of 0.54 over 16 sites", "In2GaZn": "-0.07, with a standard deviation of 0.73 over 46 sites", "InGaZn": "0.05, with a standard deviation of 0.84 over 131 sites", "GaZn3": "0.08, with a standard deviation of 0.72 over 11 sites", "In2Ga": "0.13, with a standard deviation of 0.82 over 79 sites", "InGa2": "0.28, with a standard deviation of 0.85 over 69 sites", "Ga2Zn": "0.32, with a standard deviation of 0.81 over 84 sites", "Ga2Zn2": "0.37, with a standard deviation of 0.87 over 9 sites", "Ga3": "0.71, with a standard deviation of 1.03 over 12 sites"}}